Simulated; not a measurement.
{"formula": "Rb2BiWO4(PO4)", "space_group": "Ibca", "property": "Bader charges", "method": {"name": "r²SCAN, with Bader's analysis of the density", "program": "our DFT code", "known_error": "In our tests on over 100 crystals, our DFT code's and VASP's mean charges of an element differed by 0.01 e in the median, and by about 0.3 e at most, in perchlorates, where our DFT code's match a calculation with all the electrons."}, "notes": ["Sites are numbered by element in the order of the structure's list, and are given only where an element's atoms differ by 0.05 e or more.", "A Bader charge is not an oxidation state: in a salt it's usually smaller, and in an alloy it also counts how the atoms share the space.", "Our own script averages the atoms' charges, and gives any maximum of the density on a bond between two like atoms of a non-metal or metalloid to those atoms.", "The values leave out spin–orbit coupling.", "The remaining notes are on the crystal's structure and ground state.", "With spin–orbit coupling a gap in r²SCAN is usually too narrow, so it needn't be nearer the real one than the gap without."], "caution": "The crystal's structure or ground state is in some doubt; see the notes after the results.", "structure": {"cell": {"a": 7.1, "b": 12.523, "c": 20.531}, "sites": [["Rb", "16f", 0.0342, 0.082, 0.1575], ["Bi", "8d", 0.25, 0.3319, 0], ["W", "8e", 0, 0.25, 0.3371], ["P", "8d", 0.25, 0.073, 0], ["O", "16f", 0.0618, 0.1392, 0.7881], ["O", "16f", 0.0813, 0.15, 0.0099], ["O", "16f", 0.2017, 0.2166, 0.3859], ["O", "16f", 0.2245, 0.0007, 0.5593]], "relaxed_in": "r²SCAN", "starting_structure": "a calculated one from the Materials Project"}, "values": {"mean_charges_e": {"Rb": 0.9, "Bi": 2.15, "W": 2.91, "P": 3.86, "O": -1.34}, "charges_of_unlike_sites_e": {"O1": -1.13, "O2": -1.53, "O3": -1.16, "O4": -1.54}, "mean_basin_volumes_Å3": {"Rb": 26.9, "Bi": 16.4, "W": 12.2, "P": 2.8, "O": 17.5}}, "ground_state": {"method": "r²SCAN", "program": "our DFT code", "energy_above_hull_meV_per_atom": 0, "magnetic_order": "none"}, "notes_on_the_results": {"notes": ["The remaining notes are on the crystal's structure and ground state.", "The ground state's band edges weren't searched for again with spin–orbit coupling, so its gap with that may be too wide.", "Without spin–orbit coupling, a wide gap in r²SCAN of an oxide of Bi is typically within about 10% of the measured edge of absorption."]}, "run_times": {"this_property": ["Our DFT code, r²SCAN single point with Bader charges (52 atoms, 48 k-points): 55 s on 16 vCPUs (AMD EPYC)."]}}